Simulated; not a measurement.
{"formula": "PbTiO4", "space_group": "I4_1md", "property": "spin–orbit splittings at the band edges", "method": {"name": "r²SCAN with spin–orbit coupling", "program": "dft", "known_error": "In our tests on 11 semiconductors with no atom heavier than tellurium, r²SCAN's split-off energies were typically 5% under the measured ones (in Carrier and Wei, arXiv:cond-mat/0403409), while its gaps are usually too narrow, and its spin splittings have had only one test against measurement (Sakano et al., arXiv:1205.3005)."}, "notes": ["The bands, and so the gap, were made self-consistent with spin–orbit coupling, with no atom moved.", "The remaining notes are on the crystal's structure and ground state.", "The gap in r²SCAN is typically 20 to 30% too narrow, by our tests."], "values": {"r²SCAN_gap_without_the_coupling_eV": 1.52, "r²SCAN_gap_with_the_coupling_eV": 1.54, "valence_top_at": "Γ", "conduction_bottom_at": "Γ", "valence_spin_splitting_meV": 0, "valence_spin_splitting_coefficient_α_eV_Å": "under 0.05", "conduction_spin_splitting_meV": 0, "conduction_spin_splitting_coefficient_α_eV_Å": 0.07}, "structure": {"cell": {"a": 6.745, "c": 6.41}, "sites": [["Pb", "4a", 0, 0, 0], ["Ti", "4a", 0, 0, 0.4947], ["O", "8b", 0, 0.3021, 0.5214], ["O", "8b", 0, 0.3105, 0.9758]], "relaxed_in": "r²SCAN", "starting_structure": "a calculated one from the Alexandria database"}, "ground_state": {"method": "r²SCAN", "program": "dft", "energy_above_hull_meV_per_atom": 75, "magnetic_order": "none"}, "notes_on_the_results": {"notes": ["Without the coupling, neither edge is a threefold level that lies clear of the other bands, so no split-off energy is given.", "Spins at the valence edge: the band's two branches lie within 1 meV of each other. Near Γ they have no splitting that is linear in k, or one with a coefficient under 0.05 eV Å.", "Spins at the conduction edge: the band's two branches lie within 1 meV of each other. Near Γ they part by 2αk, with a linear coefficient α of 0.07 eV Å across [0 0 1] and next to nothing along it. The spins circle round the point at right angles to k, in Rashba's pattern. Their component along any one axis makes up at most 50% of their squared length, with each direction of k weighted by its splitting squared. By the same measure, Rashba's pattern makes up 100%."]}, "run_times": {"this_property": ["r²SCAN+SOC single point with band energies (12 atoms, 4×4×4 k-mesh, with a search for the band edges over many further k-points): 11 s on 16 vCPUs (AMD EPYC)."]}}